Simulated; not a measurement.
{"formula": "CaIn2SnO6", "space_group": "R3", "property": "surface energy and band edges", "of": {"face": "(0 0 0 1)", "terminations": ["In, with 3 O at 0.92 Å and Sn at 1.85 Å beneath it as cut", "Ca, with 3 O at 0.85 Å beneath it as cut"]}, "method": {"name": "r²SCAN on a slab", "program": "dft"}, "notes": ["The cut breaks 11.3 Ca–O (2.44 Å) and 11.3 In–O (2.27 Å) bonds per nm², for the two new faces together.", "The slab's two sides differ, so its energy and stress are their means, and any pair of numbers is in the order of the terminations.", "The slab is bare and stoichiometric. A learned potential (PET-OMat) chose its cut.", "The values leave out spin–orbit coupling.", "The remaining notes are on the crystal's structure and ground state.", "The gap of an oxide of Zn, Cd, In or tetravalent Sn in r²SCAN is often half the real one."], "caution": "Some of these results are doubtful; see the notes after them.", "structure": {"cell": {"a": 5.53, "c": 14.744}, "sites": [["Ca", "3a", 0, 0, 0], ["In", "3a", 0, 0, 0.2156], ["In", "3a", 0, 0, 0.7206], ["Sn", "3a", 0, 0, 0.5128], ["O", "9b", 0.0118, 0.3579, 0.7827], ["O", "9b", 0.0635, 0.6897, 0.2755]], "relaxed_in": "r²SCAN", "starting_structure": "a calculated one from the Alexandria database", "slab": {"atoms": 50, "thickness_A": 24.6, "surface_cell": {"a": 5.53, "b": 5.53, "gamma": 120.0}}}, "values": {"mean_surface_energy_J_per_m2": null, "ionisation_energy_eV": null, "electron_affinity_eV": null}, "ground_state": {"method": "r²SCAN", "program": "dft", "energy_above_hull_meV_per_atom": 35, "magnetic_order": "none"}, "notes_on_the_results": {"notes": ["As cut, the slab has an electric field inside, from a polar cut or from charge that passes between its sides, and it wasn't relaxed. Another termination of this face needn't have one. Such a field tilts a slab's levels, and makes its energy depend on its thickness. So its figures are unreliable, and none is given as a value."], "on_the_method": {"known_error": "None applies, since it gives no value."}}, "run_times": {"this_property": ["The learned potential PET-OMat, first guess at the structure, which DFT may not use (10 atoms): 13 s on 4 vCPUs (AMD EPYC).", "The learned potential PET-OMat, screening and relaxations of candidate slabs, 6 runs (at most 128 atoms): from 52 s (1 face) to 4.4 min (14 faces) on 16 vCPUs, summing to 12 min.", "r²SCAN single point, 17 runs: from 11 s (50 atoms, 16 k-points, cell with vacuum) to 10 min (90 atoms, 50 k-points, cell with vacuum) on 16 vCPUs, summing to 22 min.", "r²SCAN single point, 6 runs (10 atoms): from 12 s (80 k-points) to 18 s (96 k-points) on 4 vCPUs, summing to 87 s.", "r²SCAN relaxation in a fixed cell, 2 runs (6 k-points, cell with vacuum): 33 s (40 atoms, 5 steps) and 37 s (60 atoms, 6 steps) on 16 vCPUs (Intel Xeon).", "r²SCAN single point with band energies (60 atoms, 12 k-points, bands at 29 k-points, cell with vacuum): 63 s on 16 vCPUs (AMD EPYC).", "r²SCAN single point with band energies (10 atoms, 4×4×4 k-mesh, bands at 1 k-point): 8 s on 4 vCPUs (AMD EPYC).", "HSE06 single point with band energies (10 atoms, 4×4×4 k-mesh, bands at 1 k-point): 22 s on 16 vCPUs (AMD EPYC).", "HSE06 single point (40 atoms, 6 k-points, cell with vacuum): 63 s on 16 vCPUs (AMD EPYC).", "Together these used 10 vCPU-hours.", "These runs were for 7 cuts of its faces together."]}}